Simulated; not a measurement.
{"formula": "Zn2AlO2N", "space_group": "Cmc2_1", "property": "dielectric response", "method": {"name": "r²SCAN perturbation theory, at 0 K", "program": "dft", "known_error": "In our tests against measurements, in r²SCAN, electronic permittivities of main-group and closed-shell compounds were typically 4% too high (65 crystals), and static ones under 20 were 4% off (85, mostly measured at room temperature)."}, "notes": ["The indices and the reflectance, at normal incidence, hold well below the gap and above the vibrations, and the polarisability is by Clausius and Mossotti's relation. A single permittivity is a mean over directions, and the single index and the reflectance follow from the mean electronic permittivity. The principal indices are listed lowest first, and the birefringence is their spread.", "Tensors have x along a and y in the plane of a and b, and a Born tensor is that of the atom at its site's listed position, with a row for each direction of the field.", "The listed frequencies are harmonic, at Γ and transverse, with each degenerate set given once. Stability away from Γ wasn't calculated.", "The static permittivity is for a cell that keeps its shape, so it leaves out any part from a piezoelectric strain.", "The remaining notes are on the crystal's structure and ground state.", "The gap of an oxide of Zn, Cd, In or tetravalent Sn in r²SCAN is often half the real one."], "values": {"static_permittivity": 8.88, "electronic_permittivity": 4.13, "ionic_permittivity": 4.76, "refractive_index": 2.03, "principal_refractive_indices": [2.025, 2.025, 2.044], "birefringence": 0.019, "reflectance_below_the_gap": 0.116, "electronic_polarisability_Å3_per_formula_unit": 8.24, "static_permittivity_tensor": [[7.99, 0, 0], [0, 8.51, 0], [0, 0, 10.1]], "electronic_permittivity_tensor": [[4.1, 0, 0], [0, 4.1, 0], [0, 0, 4.18]], "born_charges_e": [{"site": "Zn", "mean": 2.05, "tensor": [[2.09, -0.08, -0.04], [0.01, 2.02, 0.02], [0.04, -0.03, 2.04]]}, {"site": "Al", "mean": 2.53, "tensor": [[2.28, 0, 0], [0, 2.57, 0.16], [0, -0.12, 2.74]]}, {"site": "O", "mean": -2.2, "tensor": [[-2.29, 0.12, -0.02], [0.14, -2.17, 0], [-0.04, 0.04, -2.16]]}, {"site": "N", "mean": -2.22, "tensor": [[-1.89, 0, 0], [0, -2.27, 0.07], [0, 0.09, -2.51]]}], "infrared_active_frequencies_cm-1": [118, 147, 174, 193, 198, 204, 248, 304, 315, 359, 403, 405, 414, 453, 455, 476, 493, 598, 619, 641, 645, 659, 717, 778, 782], "permittivity_that_each_adds": [0.02, 0.01, 0.11, 0.0, 0.2, 0.01, 0.6, 0.39, 0.42, 0.0, 0.84, 0.08, 0.27, 0.32, 0.27, 0.02, 0.01, 0.39, 0.19, 0.12, 0.0, 0.15, 0.13, 0.05, 0.16], "other_optical_frequencies_cm-1": [116, 153, 179, 329, 398, 464, 564, 632], "highest_polar_longitudinal_frequency_cm-1": 852}, "structure": {"cell": {"a": 9.463, "b": 5.531, "c": 5.169}, "sites": [["Zn", "8b", 0.1594, 0.1751, 0], ["Al", "4a", 0, 0.3406, 0.4963], ["O", "8b", 0.1551, 0.1761, 0.6045], ["N", "4a", 0, 0.3548, 0.1405]], "relaxed_in": "r²SCAN", "starting_structure": "a calculated one from the Alexandria database"}, "ground_state": {"method": "r²SCAN", "program": "dft", "energy_above_hull_meV_per_atom": 10, "magnetic_order": "none"}, "notes_on_the_results": {"notes": ["Of the 4.76 that the ions add to the mean permittivity, 0.84 comes from the vibration at 403 cm⁻¹ (kinetic energy 70% O and 23% Al), 0.60 from that at 248 cm⁻¹ (44% Zn, 30% Al, 14% O and 13% N) and 0.42 from that at 315 cm⁻¹ (38% Al, 32% Zn and 27% O). The lowest vibration that adds 0.1 or more is at 174 cm⁻¹ (85% Zn), and adds 0.11. The polar vibrations' mean frequency, weighted by what each adds and taken over inverse squares, is 342 cm⁻¹.", "The lowest optical vibration's kinetic energy is 84% Zn, and the highest one's 74% N and 25% Al."]}, "run_times": {"this_property": ["r²SCAN DFPT Γ-point phonons, permittivity and Born charges with their ground state (12 atoms, 120 k-points, further k-points of its own for the field's response): 38 s on 16 vCPUs (AMD EPYC)."]}}